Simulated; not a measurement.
{"formula": "Hg3Sb2Br2", "space_group": "P-1", "property": "band gap", "method": {"name": "HSE06, without phonons or spin–orbit coupling, but for the values that name the coupling", "program": "dft", "known_error": "In our tests on 27 semiconductors to which it gave under 1 eV, HSE06 missed the measured gap by 0.2 eV on average."}, "notes": ["HSE06's band edges were sought on its k-mesh, at points where the ground state's bands lie at or near their edges, and where its own levels pointed to a narrower gap. So a place that symmetry doesn't fix is usually taken from those bands, and is only rough.", "The change that spin–orbit coupling makes to the gap is from HSE06 made self-consistent with it.", "Coordinates of k are in the reciprocal axes of the conventional cell."], "values": {"band_gap_eV": 0.41, "gap_type": "indirect", "valence_top_at": "near k = (0.26, 0.56, 0.52)", "conduction_bottom_at": "zone-boundary point k = (0.5, 0, 0.5)", "least_direct_gap_eV": 1.25, "least_direct_gap_at": "near k = (0.22, −0.36, 0.39)", "band_gap_with_spin_orbit_eV": 0.42, "least_direct_gap_with_spin_orbit_eV": 1.24}, "structure": {"cell": {"a": 4.636, "b": 6.424, "c": 8.7, "alpha": 77.93, "beta": 76.8, "gamma": 70.24}, "sites": [["Hg", "1a", 0, 0, 0], ["Hg", "2i", 0.2123, 0.2429, 0.3132], ["Sb", "2i", 0.2825, 0.3174, -0.0048], ["Br", "2i", 0.1255, 0.1943, 0.6182]], "relaxed_in": "r²SCAN+rVV10", "starting_structure": "a calculated one from the Alexandria database"}, "ground_state": {"method": "r²SCAN+rVV10", "program": "dft", "energy_above_hull_meV_per_atom": 56, "band_gap_eV": 0.19, "band_gap_with_spin_orbit_eV": 0.2, "magnetic_order": "none"}, "run_times": {"this_property": ["HSE06 single point with band energies, 2 runs (7 atoms): 11 s (18 k-points, bands at 2 k-points) and 35 s (72 k-points, bands at 9 k-points) on 16 vCPUs (Intel Xeon).", "HSE06+SOC single point with band energies (7 atoms, 18 k-points, bands at 2 k-points): 31 s on 16 vCPUs (AMD EPYC).", "Together these used 21 vCPU-minutes."]}}